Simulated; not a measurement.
{"formula": "Rb3MnSc3Te8", "space_group": "R-3m", "property": "orbital make-up of the electronic states", "method": {"name": "r²SCAN+rVV10, with Löwdin's projections of the states", "program": "our DFT code", "known_error": "In our tests on 61 crystals, our DFT code and VASP agreed within 0.05 eV on a centre and 1 point on a share nine times in ten, but another choice of orbitals often changes a share by 10 to 60% of itself, and typically moves a centre by 0.1 eV, or by 0.3 for an early metal's d and 0.7 for a metal's p."}, "notes": ["Our DFT code projects the states on free atoms' orbitals, made orthogonal by Löwdin's method, and our own script averages over energy, so counts and shares are approximate.", "A shell's centre is the mean energy of the middle 80% of its filled states, over all its element's atoms, and its marks are the means around their 10% and 90% points. Its count includes its share of the bonds, so a formally empty shell has one too.", "Energies are from the Fermi level, and states are counted down to −12 eV, or −17 for Rb 4p, Sc 3d, Te 5s and Te 5p. A shell may have gaps between its marks, so its centre is a mean and needn't be a level. Weight in a distant band can pull a mark far out, and the centre too.", "Densities of states are of both spins, and are converged to about 5%, except beside narrow peaks and in dips. Those at the Fermi level are averaged over about 0.1 eV, so beside a steep edge they take in its tail.", "The empty d shell of Rb isn't projected on, though those of Ca, Sr and Ba are. So the other atoms' figures take in part of that weight, and can read up to about a fifth higher than they would beside one of those three.", "The rest of the states lies in shells that aren't named, such as most elements' outer s, or in no orbital, as between the atoms. Most metals' empty p shells aren't projected on, so their neighbours' counts and shares take in part of that weight.", "The d shell of Sc is wide enough to take in part of the neighbours' states, so its weight in the filled states and at the Fermi level can be too high.", "These states are calculated without spin–orbit coupling, which would split Rb 4p and Te 5p.", "The remaining notes are on the crystal's structure and ground state.", "r²SCAN+rVV10 can give a metal moments that are too large, or that the real one lacks, and can choose the wrong order."], "caution": "The crystal's structure or ground state is in some doubt; see the notes after the results.", "structure": {"cell": {"a": 8.316, "c": 25.96}, "sites": [["Rb", "9d", 0.5, 0, 0.5], ["Mn", "3a", 0, 0, 0], ["Sc", "9e", 0.5, 0, 0], ["Te", "6c", 0, 0, 0.2691], ["Te", "18h", 0.1626, 0.8374, 0.062]], "relaxed_in": "r²SCAN+rVV10", "starting_structure": "a calculated one from the Alexandria database"}, "values": {"filled_shells": {"Rb 4p": {"electrons_per_atom": 6.0, "centre_eV": -11.68, "lower_mark_eV": -11.9, "upper_mark_eV": -11.2}, "Mn 3d": {"electrons_per_atom": 5.4, "centre_eV": -3.38, "lower_mark_eV": -4.0, "upper_mark_eV": -1.8}, "Sc 3d": {"electrons_per_atom": 1.7, "centre_eV": null, "lower_mark_eV": null, "upper_mark_eV": -1.1}, "Te 5s": {"electrons_per_atom": 1.8, "centre_eV": -10.5, "lower_mark_eV": -11.4, "upper_mark_eV": -9.5}, "Te 5p": {"electrons_per_atom": 4.8, "centre_eV": -2.07, "lower_mark_eV": -3.6, "upper_mark_eV": -0.8}}, "states_at_the_fermi_level_per_eV_per_atom": 0.24, "mean_states_per_eV_per_atom_in_ranges_from_the_fermi_level": {"−1.5 to 0 eV": 0.62, "−0.3 to 0 eV": 0.21, "0 to 0.3 eV": 0.2, "0 to 1.5 eV": 0.13}, "shares_at_the_fermi_level_percent": {"Te 5p": 81, "Mn 3d": 9, "Sc 3d": 6, "Te 5s": 1, "the rest": 3}, "states_at_the_fermi_level_per_eV_per_atom_of_its_element": {"Mn 3d": 0.32, "Sc 3d": 0.07, "Te 5s": 0.004, "Te 5p": 0.37}}, "ground_state": {"method": "r²SCAN+rVV10", "program": "our DFT code", "energy_above_hull_meV_per_atom": 52, "magnetic_order": "ferromagnetic", "kind_of_order_is_decided_in_this_method": false}, "notes_on_the_results": {"notes": ["Part of Sc 3d lies far down, among the s bands, which pull its lower mark down to −6.8 eV, and can pull its centre too, which comes out at −2.06 eV, so neither is given as a value.", "Within 1.5 eV of the Fermi level the density of states, per eV and atom and averaged over about 0.1 eV, is highest (1.78) at the lower end of that range. Unaveraged, it is under 0.002, as in a gap or a very light band, from about +0.73 to +1.18 eV.", "The remaining notes are on the crystal's structure and ground state.", "The magnetic order is undecided, since the lowest states are too close to rank with confidence.", "The ground state's Fermi level lies about 0.7 eV below a gap of about 0.4 eV, with 2 holes between them for every 15 atoms."]}, "run_times": {"this_property": ["Our DFT code, r²SCAN+rVV10 single point with density of states, 2 runs (15 atoms, 10×10×10 k-mesh for the density of states, spin-polarised): 99 s (8×8×8 k-mesh) and 2.5 min (5×5×5 k-mesh) on 16 vCPUs."]}}